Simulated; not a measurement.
{"formula": "NbPt3", "space_group": "P2_1/m", "property": "relaxed structure and ground state", "method": {"name": "optB88-vdW", "program": "VASP 6.6.1", "in_general": "The crystal is relaxed with density functional theory in VASP, a plane-wave PAW code, using optB88-vdW, a nonlocal van der Waals functional, with spin. DFT starts from a learned potential's guess (PET-MAD or PET-OMat) where that lies near the starting structure, and from the starting structure too where the guess goes far. A few collinear magnetic orders are tried wherever a moment survives, and the relaxation keeps the starting symmetry unless such an order lowers it. All this is at 0 K, for perfectly ordered crystals, without zero-point energy, spin–orbit coupling or a Hubbard U. VASP gives the energies, forces and stresses, and our own optimiser moves the atoms and the cell, with the stress corrected for the finite cutoff."}, "structure": {"cell": {"a": 4.935, "b": 5.609, "c": 9.409, "beta": 100.64}, "sites": [["Nb", "2e", 0.1208, 0.25, 0.3776], ["Nb", "2e", 0.2868, 0.25, 0.8725], ["Pt", "2e", 0.708, 0.25, 0.1284], ["Pt", "2e", 0.8926, 0.25, 0.6247], ["Pt", "4f", 0.2087, 0.0014, 0.1227], ["Pt", "4f", 0.3806, 0.5008, 0.6258]], "relaxed_in": "optB88-vdW", "starting_structure": "a calculated one from the Materials Project", "before_relaxation": {"space_group": "P2_1/m", "cell": {"a": 4.908, "b": 5.582, "c": 9.37, "beta": 100.65}, "sites": [["Nb", "2e", 0.1201, 0.25, 0.3779], ["Nb", "2e", 0.2867, 0.25, 0.8724], ["Pt", "2e", 0.7069, 0.25, 0.1278], ["Pt", "2e", 0.8907, 0.25, 0.6246], ["Pt", "4f", 0.2083, 0.0016, 0.1228], ["Pt", "4f", 0.3809, 0.5009, 0.6259]]}}, "values": {"volume_Å3_per_atom": 16.0, "density_g_per_cm3": 17.6, "formation_energy_eV_per_atom": -0.682, "band_gap_eV": 0.0, "magnetic_order": "none"}, "notes_on_the_results": {"notes": ["Relaxed NbPt₃: space group P2_1/m, 16 atoms in the primitive cell, 16.00 Å³ per atom, 17.60 g/cm³", "Neighbours: Nb1 has 12 Pt at 2.76 to 2.88 Å [anticuboctahedron]. Nb2 has 12 Pt at 2.75 to 2.88 Å [cuboctahedron]. Pt1 has 4 Nb (2 at 2.80, 1 at 2.81 and 1 at 2.88 Å) and 8 Pt at 2.81 to 2.85 Å [cuboctahedron]. Pt2 has 4 Nb (1 at 2.75, 1 at 2.76 and 2 at 2.81 Å) and 8 Pt (2 at 2.79, 2 at 2.86 and 4 at 2.89 Å) [anticuboctahedron]. Pt3 has 8 Pt at 2.79 to 2.89 Å and 4 Nb at 2.82 to 2.88 Å [cuboctahedron]. Pt4 has 8 Pt at 2.79 to 2.89 Å and 4 Nb (2 at 2.82 and 2 at 2.84 Å) [anticuboctahedron]. The shortest Nb–Nb distance is 3.95 Å.", "Formation energy: −0.682 eV per atom, from bcc Nb (space group Im-3m) and fcc Pt (space group Fm-3m).", "Magnetism: no moments. No lower state came from starting with parallel spins.", "Band gap (optB88-vdW): none, so it is a metal. The density of states at the Fermi level, averaged over about 0.1 eV, is 0.46 per eV per atom."]}, "run_times": {"this_calculation": ["VASP, optB88-vdW single point, 4 runs (16 atoms): from 88 s (24 k-points, spin-polarised, light settings) to 4.1 min (192 k-points) on 32 vCPUs (AMD EPYC), summing to 11 min.", "The learned potential PET-OMat, finite-difference Hessian to precondition DFT's relaxation, 2 runs (16 atoms): 10 to 14 s each on 4 vCPUs (AMD EPYC).", "VASP, optB88-vdW relaxation, 2 runs (16 atoms): 8.9 min (192 k-points, 3 steps) and 10 min (90 k-points, 4 steps) on 32 vCPUs (AMD EPYC).", "VASP, optB88-vdW single point with band energies (16 atoms, 192 k-points, bands at 168 k-points): 10 min on 32 vCPUs (AMD EPYC).", "Together these used 21 vCPU-hours."]}}